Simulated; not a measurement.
{"material": "amorphous B₀.₉Al₀.₁O₁.₅ on Si", "family": "amorphous insulators on silicon, germanium and other cubic channels", "design": {"channel": "Si", "host": "B", "guest": "Al", "share": 0.1, "nitrogen": 0}, "what": "one cell of amorphous B₀.₉Al₀.₁O₁.₅", "formula": "Al5B47O78", "method": "Quenched from the melt with the learned potential PET-MAD, which also gave the vibrations, and relaxed with its cell in r²SCAN (our DFT code). The gap with vibrations is from one snapshot, so its difference from the gap at rest is noisy. A gap is at Γ. It passes over one filled level for every 20 anions, and up to as many empty ones that are spread over fewer than ten atoms. The optical permittivity is from r²SCAN in VASP.", "check_against_measurements": {"summary": "This method failed its check, against internal photoemission from one group on 12 channels and photoemission from seven groups on silicon. Between channels, a change in the insulator's conduction edge over the channel's valence edge was 0.68 eV off (root mean square), where 0.5 was allowed and predicting no change gives 0.70. A change of insulator was 0.69 eV off for electrons, against 0.64, and 0.87 for holes, against 0.92. Without silica, both were about twice as far off as predicting no change. Against internal photoemission, the conduction edges of insulators other than silica lay 0.5 eV too low on silicon, on average, and 0.5 eV too high on germanium. Barriers for holes were 0.7 eV too high on average, and Al₂O₃'s and HfO₂'s on silicon 0.9 to 2.3 eV too high. Nine of the alloy channels weren't compared, SiGe among them. The channel's gap, which the barrier for electrons subtracts, is unchecked, as are the density, the permittivity and the bonds.", "properties": {}}, "caveats": ["By our own rule, a cell is partly crystallised if its cations' strongest Bragg peak is over half a perfect crystal's. Glassy ones have 0.15 to 0.4 of it, and some lie between.", "The hybrid's gaps of these glasses can miss those of real films by about 2 eV either way. Silica's is 9.9 eV against a measured 8.9 (Afanas'ev and Stesmans, 2000)."], "quench_ps": 13.8, "partly_crystallised": false, "density_g_cm3": 1.678, "optical_permittivity_zz": 1.983, "gap_ev": {"r2scan": 5.966, "hse06": 7.068, "dielectric_dependent_pbe0": 10.371, "dielectric_dependent_pbe0_with_vibrations": 9.968}, "cations": {"Al": {"anions_around": 4.0, "median_bond_angstrom": 1.735}, "B": {"anions_around": 3.0, "median_bond_angstrom": 1.365}}, "largest_force_left_ev_angstrom": 0.031, "structure_from_learned_potential": {"lattice_angstrom": [[12.15, 0.0, 0.0], [0.0, 12.15, 0.0], [0.0, 0.0, 12.15]], "sites_fractional": [["O", 0.8717, 0.0495, 0.7136], ["O", 0.2266, 0.3971, 0.4941], ["O", 0.3693, 0.9748, 0.8875], ["O", 0.8869, 0.7563, 0.7193], ["B", 0.7123, 0.5035, 0.0612], ["O", 0.5301, 0.3896, 0.7252], ["O", 0.1722, 0.5215, 0.2434], ["O", 0.144, 0.0172, 0.9917], ["O", 0.6815, 0.7836, 0.0426], ["Al", 0.9495, 0.4038, 0.5644], ["B", 0.0753, 0.5228, 0.1854], ["B", 0.1423, 0.3431, 0.4372], ["B", 0.7372, 0.2134, 0.8292], ["B", 0.9683, 0.8101, 0.6698], ["B", 0.9542, 0.6405, 0.5518], ["B", 0.4775, 0.5803, 0.8966], ["O", 0.9649, 0.3393, 0.69], ["O", 0.8386, 0.2862, 0.2573], ["B", 0.3213, 0.4486, 0.4748], ["B", 0.9576, 0.9919, 0.7522], ["O", 0.0111, 0.8004, 0.0767], ["O", 0.7002, 0.9792, 0.6459], ["O", 0.705, 0.3348, 0.6528], ["O", 0.6357, 0.1885, 0.0759], ["B", 0.0653, 0.8005, 0.4879], ["B", 0.77, 0.7812, 0.107], ["O", 0.9648, 0.078, 0.4326], ["O", 0.7905, 0.1333, 0.37], ["O", 0.9858, 0.9936, 0.1059], ["O", 0.1755, 0.2735, 0.3528], ["O", 0.1404, 0.2811, 0.7602], ["Al", 0.4002, 0.3916, 0.6722], ["O", 0.8718, 0.6779, 0.4877], ["O", 0.2507, 0.6969, 0.2793], ["B", 0.2148, 0.2432, 0.6858], ["B", 0.2657, 0.2827, 0.2884], ["O", 0.3177, 0.0143, 0.2127], ["B", 0.8106, 0.5933, 0.2143], ["O", 0.5207, 0.5632, 0.4699], ["O", 0.6655, 0.3009, 0.8355], ["Al", 0.2662, 0.9138, 0.9574], ["B", 0.9013, 0.2863, 0.9306], ["O", 0.0058, 0.0134, 0.8513], ["O", 0.445, 0.3935, 0.1353], ["O", 0.4528, 0.5079, 0.9794], ["O", 0.7924, 0.1108, 0.1792], ["B", 0.9448, 0.8897, 0.0998], ["O", 0.7556, 0.6721, 0.8209], ["B", 0.3794, 0.4372, 0.2132], ["O", 0.5067, 0.0947, 0.9482], ["O", 0.6153, 0.4585, 0.0849], ["O", 0.3933, 0.6271, 0.8404], ["B", 0.0897, 0.0329, 0.0921], ["O", 0.6666, 0.8434, 0.5152], ["B", 0.4769, 0.9894, 0.9043], ["O", 0.0175, 0.8938, 0.4574], ["O", 0.2999, 0.8648, 0.0856], ["B", 0.0315, 0.3097, 0.7721], ["O", 0.6991, 0.1222, 0.7713], ["O", 0.843, 0.579, 0.3201], ["B", 0.4201, 0.6153, 0.4715], ["B", 0.2621, 0.59, 0.2468], ["O", 0.0488, 0.6158, 0.1223], ["O", 0.0218, 0.7455, 0.585], ["O", 0.3316, 0.069, 0.5212], ["O", 0.0105, 0.4361, 0.189], ["O", 0.7457, 0.5563, 0.971], ["B", 0.7201, 0.1145, 0.0999], ["B", 0.2222, 0.0909, 0.5382], ["O", 0.3266, 0.5572, 0.4462], ["O", 0.7103, 0.7029, 0.383], ["B", 0.6516, 0.7934, 0.4154], ["B", 0.1535, 0.7327, 0.3223], ["O", 0.6899, 0.0309, 0.0176], ["O", 0.0657, 0.7581, 0.2578], ["O", 0.1401, 0.0885, 0.1729], ["B", 0.7239, 0.9344, 0.5462], ["B", 0.8082, 0.7683, 0.8022], ["O", 0.8344, 0.2079, 0.8803], ["B", 0.5264, 0.4526, 0.4898], ["B", 0.5976, 0.1095, 0.0037], ["B", 0.8074, 0.6518, 0.4], ["O", 0.8149, 0.407, 0.512], ["O", 0.5821, 0.6101, 0.869], ["O", 0.5774, 0.8281, 0.3399], ["O", 0.362, 0.5495, 0.2157], ["B", 0.8094, 0.1829, 0.2701], ["O", 0.8057, 0.975, 0.4811], ["O", 0.0384, 0.352, 0.4655], ["O", 0.7916, 0.4976, 0.1506], ["B", 0.5051, 0.455, 0.0618], ["B", 0.3706, 0.9648, 0.5005], ["O", 0.9869, 0.5452, 0.585], ["B", 0.364, 0.6237, 0.7307], ["B", 0.0443, 0.723, 0.1509], ["O", 0.3188, 0.28, 0.6866], ["O", 0.9975, 0.3134, 0.8814], ["O", 0.1438, 0.7435, 0.4346], ["B", 0.6286, 0.3418, 0.7359], ["O", 0.3406, 0.8846, 0.5747], ["B", 0.3441, 0.91, 0.177], ["O", 0.4231, 0.3994, 0.5145], ["O", 0.7884, 0.8644, 0.8537], ["O", 0.157, 0.8782, 0.8674], ["O", 0.0057, 0.9119, 0.6854], ["O", 0.3425, 0.724, 0.681], ["O", 0.4235, 0.8571, 0.2363], ["O", 0.4153, 0.7236, 0.4966], ["O", 0.802, 0.6936, 0.1697], ["B", 0.0447, 0.0043, 0.4567], ["Al", 0.8882, 0.3745, 0.1591], ["Al", 0.6818, 0.893, 0.9481], ["O", 0.8712, 0.3244, 0.0297], ["B", 0.4767, 0.8778, 0.3332], ["O", 0.3334, 0.3743, 0.2952], ["O", 0.1794, 0.1622, 0.612], ["O", 0.6198, 0.3966, 0.4883], ["O", 0.1515, 0.0295, 0.4734], ["O", 0.2934, 0.202, 0.2168], ["O", 0.8346, 0.8759, 0.1111], ["O", 0.5549, 0.913, 0.8901], ["O", 0.438, 0.9465, 0.4133], ["B", 0.6908, 0.6136, 0.8898], ["B", 0.0956, 0.9643, 0.8957], ["O", 0.3539, 0.5273, 0.6777], ["B", 0.365, 0.7752, 0.5845], ["B", 0.2497, 0.1008, 0.1998], ["B", 0.8526, 0.0623, 0.429], ["B", 0.7161, 0.3809, 0.5501], ["B", 0.7588, 0.0497, 0.7114]]}, "structure_after_r2scan": {"lattice_angstrom": [[12.262, 0.253, 0.141], [0.253, 12.402, -0.415], [0.141, -0.415, 12.325]], "sites_fractional": [["O", 0.9025, 0.031, 0.7861], ["O", 0.2232, 0.4086, 0.476], ["O", 0.374, 0.981, 0.9144], ["O", 0.8585, 0.7314, 0.7187], ["B", 0.7101, 0.5275, 0.0445], ["O", 0.5165, 0.3643, 0.7096], ["O", 0.1694, 0.5129, 0.2148], ["O", 0.1652, 0.9669, 0.0266], ["O", 0.6906, 0.8252, 0.067], ["Al", 0.9421, 0.4, 0.5352], ["B", 0.0728, 0.5241, 0.162], ["B", 0.1505, 0.3413, 0.4216], ["B", 0.7528, 0.2217, 0.7951], ["B", 0.9419, 0.7841, 0.6786], ["B", 0.9118, 0.6363, 0.5331], ["B", 0.4656, 0.5577, 0.8979], ["O", 0.9586, 0.3596, 0.6649], ["O", 0.8307, 0.3145, 0.2211], ["B", 0.3219, 0.4486, 0.4674], ["B", 0.9695, 0.9454, 0.8036], ["O", 0.016, 0.8022, 0.0847], ["O", 0.8239, 0.9791, 0.6185], ["O", 0.7045, 0.3569, 0.6493], ["O", 0.641, 0.2083, 0.0615], ["B", 0.0324, 0.7935, 0.4906], ["B", 0.7797, 0.8134, 0.125], ["O", 0.9754, 0.0783, 0.445], ["O", 0.8575, 0.1715, 0.3354], ["O", 0.0158, 0.9866, 0.1547], ["O", 0.1959, 0.2662, 0.3425], ["O", 0.1312, 0.3244, 0.7455], ["Al", 0.3909, 0.3802, 0.6577], ["O", 0.8189, 0.6765, 0.4917], ["O", 0.2334, 0.6811, 0.2873], ["B", 0.1981, 0.2585, 0.6788], ["B", 0.2859, 0.2728, 0.2783], ["O", 0.3715, 0.0015, 0.1886], ["B", 0.7934, 0.6218, 0.2084], ["O", 0.526, 0.5413, 0.4795], ["O", 0.657, 0.2832, 0.8095], ["Al", 0.2978, 0.8886, 0.9732], ["B", 0.8892, 0.3317, 0.9018], ["O", 0.02, 0.9466, 0.9015], ["O", 0.47, 0.3973, 0.1384], ["O", 0.4476, 0.5029, 0.9889], ["O", 0.8008, 0.1325, 0.1569], ["B", 0.9605, 0.896, 0.1263], ["O", 0.701, 0.6911, 0.8113], ["B", 0.3871, 0.4337, 0.2071], ["O", 0.5116, 0.1054, 0.9462], ["O", 0.6251, 0.4667, 0.0624], ["O", 0.3777, 0.5967, 0.847], ["B", 0.1211, 0.0061, 0.1275], ["O", 0.7097, 0.8827, 0.5053], ["B", 0.4809, 0.997, 0.9181], ["O", 0.9887, 0.8904, 0.4705], ["O", 0.35, 0.8334, 0.087], ["B", 0.0207, 0.3501, 0.7511], ["O", 0.7496, 0.1298, 0.7248], ["O", 0.7973, 0.5985, 0.3139], ["B", 0.4287, 0.6014, 0.4827], ["B", 0.2531, 0.5797, 0.2385], ["O", 0.0528, 0.6173, 0.106], ["O", 0.9794, 0.7362, 0.5742], ["O", 0.3033, 0.044, 0.5674], ["O", 0.0006, 0.4481, 0.1643], ["O", 0.7299, 0.592, 0.9637], ["B", 0.7261, 0.1361, 0.0833], ["B", 0.1959, 0.0753, 0.5765], ["O", 0.336, 0.5536, 0.4468], ["O", 0.6704, 0.7333, 0.3857], ["B", 0.6408, 0.8337, 0.4341], ["B", 0.1341, 0.7215, 0.3255], ["O", 0.6983, 0.0488, 0.0039], ["O", 0.0509, 0.7465, 0.2592], ["O", 0.1837, 0.0628, 0.1965], ["B", 0.7718, 0.9694, 0.5211], ["B", 0.7827, 0.7616, 0.8018], ["O", 0.8446, 0.2431, 0.8475], ["B", 0.5244, 0.4318, 0.4866], ["B", 0.6035, 0.1256, 0.9941], ["B", 0.7617, 0.6695, 0.3988], ["O", 0.8086, 0.3813, 0.4909], ["O", 0.568, 0.574, 0.8572], ["O", 0.544, 0.883, 0.4151], ["O", 0.3573, 0.5422, 0.2148], ["B", 0.8294, 0.2109, 0.2401], ["O", 0.7856, 0.0382, 0.4404], ["O", 0.0453, 0.3459, 0.4466], ["O", 0.7856, 0.532, 0.1333], ["B", 0.5146, 0.4568, 0.0602], ["B", 0.3371, 0.94, 0.5325], ["O", 0.9563, 0.5431, 0.544], ["B", 0.3614, 0.6058, 0.7371], ["B", 0.0422, 0.7196, 0.1482], ["O", 0.3037, 0.279, 0.6649], ["O", 0.9789, 0.3724, 0.8567], ["O", 0.1144, 0.7374, 0.4359], ["B", 0.6212, 0.3353, 0.7206], ["O", 0.3463, 0.8666, 0.6097], ["B", 0.3836, 0.8889, 0.1768], ["O", 0.4178, 0.3885, 0.5024], ["O", 0.7871, 0.8557, 0.8612], ["O", 0.1935, 0.8375, 0.8896], ["O", 0.997, 0.8653, 0.7228], ["O", 0.3535, 0.7091, 0.7024], ["O", 0.438, 0.841, 0.2581], ["O", 0.4255, 0.7069, 0.5192], ["O", 0.8051, 0.7223, 0.1785], ["B", 0.0297, 0.9933, 0.484], ["Al", 0.875, 0.4035, 0.1323], ["Al", 0.6866, 0.9048, 0.9568], ["O", 0.8475, 0.3688, 0.9998], ["B", 0.446, 0.8769, 0.3646], ["O", 0.3384, 0.3691, 0.278], ["O", 0.1534, 0.1674, 0.6275], ["O", 0.6135, 0.3675, 0.4833], ["O", 0.1261, 0.9986, 0.5339], ["O", 0.328, 0.185, 0.2165], ["O", 0.8506, 0.8978, 0.1373], ["O", 0.5592, 0.9179, 0.904], ["O", 0.3552, 0.9148, 0.4233], ["B", 0.6646, 0.6183, 0.8783], ["B", 0.1185, 0.9089, 0.9324], ["O", 0.3506, 0.5168, 0.6712], ["B", 0.3736, 0.7586, 0.6094], ["B", 0.2939, 0.0822, 0.1999], ["B", 0.8722, 0.0948, 0.4059], ["B", 0.7128, 0.3706, 0.5397], ["B", 0.8262, 0.0479, 0.7089]]}, "run_times": ["r²SCAN and HSE06 on the channel's crystal in our DFT code (8 atoms): 26 s on 16 vCPUs (Intel Xeon).", "melt, quench and vibrations of the glass with PET-MAD, 6 runs (130 atoms): 1,109 to 1,446 s each on 4 vCPUs (Intel Xeon).", "r²SCAN relaxation of the glass in our DFT code, 6 runs (130 atoms): 233 to 2,054 s each on 16 vCPUs (AMD EPYC, Intel Xeon).", "levels of the glass in our DFT code, once with HSE06 and twice with dielectric-dependent PBE0, 6 runs (130 atoms): 219 to 491 s each on 16 vCPUs (AMD EPYC, Intel Xeon).", "melt and quench of the insulator on the channel with PET-MAD, 10 runs (249 atoms): 876 to 1,193 s each on 16 vCPUs (AMD EPYC, Intel Xeon).", "r²SCAN relaxation of the stack in our DFT code, 10 runs (249 atoms): 139 to 665 s each on 16 vCPUs (AMD EPYC, Intel Xeon)."]}